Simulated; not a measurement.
{"defect": "a vacancy of O", "place": "0.8 Å into the amorphous HfO₂ from interface 2, amorphous InGaZn₄O₇ over amorphous HfO₂", "stack": "amorphous HfO₂ on amorphous InGaZn₄O₇", "series": ["the O vacancy in a stack of amorphous HfO₂ on amorphous InGaZn₄O₇, by its depth at interface 2, amorphous InGaZn₄O₇ over amorphous HfO₂"], "model": "The clean cell has 263 atoms and is 11.0 × 11.0 Å in the plane. It repeats 14 Å of amorphous InGaZn₄O₇ and 12 Å of amorphous HfO₂, with no vacuum. The periodic stack has 14 Å of amorphous InGaZn₄O₇ and 12 Å of amorphous HfO₂, with two abrupt interfaces and no hydrogen. Both glasses were melted and quenched together, with walls to keep their cations from mixing, on the learned potential NEP89, and then annealed on the learned potential PET-MAD, while a restraint kept the layers from polarising along the normal. This one was chosen from 10 that r²SCAN relaxed, by their energies, gaps, built-in fields and odd coordinations. r²SCAN aged it by keeping whichever of 560 local disturbances lowered it, and relaxed its atoms and its period at a fixed area. It is one model of many possible local structures.", "method": "Plane-wave PAW DFT in our DFT code, with waves that fade out about a cutoff of 510 eV and end at 561, the one k-point (¼, ¼, ¼) and 0.01 eV of Gaussian smearing. The meta-GGA r²SCAN and the screened hybrid HSE06 each relaxed all the atoms, at a fixed lattice. The learned potential PET-MAD, which knows no charge, relaxed 36 starts near this site and proposed 4 forms. Rough neutral single points, and then the relaxed states' orbitals, suggested which charges could be stable with the Fermi level between about -0.2 and 4.1 eV on HSE06's scale below. No charge past ±4 was tried, nor past ±2 in a cell that differs from the clean one only by an O atom or an added H. r²SCAN relaxed the likeliest forms, and some that were built by rule, with the charge +2, +1 or 0. In each charge that it held, it also relaxed any new form among the lowest two that another learned potential found from those forms and 32 or more distortions. That search had two rounds, whose starts and forms are counted together, repeats included. The second had more and other distortions, and handed up to twice as many forms to r²SCAN. HSE06 relaxed the lowest of them and further starts, with the charge +2 or 0. Each charge's lowest state was then solved again, in every functional, with a free spin and a search for lower electronic states. A charge counts only if it stays at the defect. Its periodic images are removed by this study's own solution of Komsa and Pasquarello's model, with a Gaussian charge and a fitted dipole between layers of calculated permittivity, lined up at the far atoms. As a check, HSE06 relaxed each state again in a cell of twice the area, without that search. A layer's band edges are calculated apart, in the same functional on a k-mesh, and lined up by the potential at its inner atoms. They are the bulk material's, and lack a thin layer's confinement, though a monolayer's are those of the lone sheet. A crystal's have r²SCAN's shift from spin–orbit coupling, which nothing else has, and a glass's lie in the tails of its bands. No energy has vibrations or temperature.", "known_errors": "Against 10 measured levels of dangling bonds at Si and SiC under SiO₂, HSE06 was 0.58 eV off on average (28% of the gap). That failed our check, as it did no better between like cases than predicting no change. On Si its +1/0 levels were on average 0.31 eV too low (28%), and its 0/−1 levels 0.13 eV too high (12%). On SiC those of a C adatom over a second-layer C, which may not be the measured centre, were 2.01 eV too high (62%). Against 46 measured levels of main-group defects in bulk crystals, placed in the middle of such stacks' channels, HSE06 gave a value for 43, and was 0.13 eV off on average (7% of the gap). That missed our marks, but beat predicting no change between like cases. Against 24 measured levels of transition metals placed likewise, HSE06 was 0.18 eV off on average (13% of the gap). That passed our check. Against 9 measured levels in insulators, which are less surely assigned, HSE06 gave a value for 7, and was 0.54 eV off on average (8% of the insulator's calculated gap), mostly too low. That missed our marks, but beat predicting no change between like cases. Against 36 measured valence offsets at insulators, HSE06 was 0.73 eV off on average (36% of their size), mostly too low. That missed our marks, but beat predicting no change between like cases. HSE06's isotropic hyperfine couplings were a median of 22% from 9 measured ones. That missed our marks, but beat predicting no change between like cases. A 4×4 k-mesh moved r²SCAN's formation energies of seven defects by up to 0.03 eV (about 1%) in a stack on Si that is 12 Å wide, and a Si vacancy's by 0.18 eV (about 5%) in one of 11 Å. The search for forms had one round unless the method says two, and it can miss a lower one, above all in a glass. After one round, a harder search put some charge over 0.1 eV lower in r²SCAN in 18 of 70 random defects, by 0.55 eV on average (19% of those formation energies) and up to 1.3. After two, a third round did so in 8 of 50 others, by 0.47 eV on average (23% of those formation energies) and up to 1.0. A state with fewer than two unpaired electrons had our DFT code's light search for lower electronic states, and its standard one lowered none of 180 such states. In 139 defects, VASP's r²SCAN levels on the same structures differed by 0.02 eV on average (0.8% of the first layer's HSE06 gap).", "notes": ["In HSE06's charge +2 every held start rebonded, so that the defect left the site at which it was made, or spread into the glass.", "A cell of twice the area moves HSE06's energy of charge +2 by +0.15 eV, so the values aren't converged to better than that.", "In a cell of twice the area, charge +2 relaxed to other bonds, which is part of its change there.", "No vacancy was annealed. An ionic glass can close up around an ionised one, so charge +2 may reach lower forms, which would raise its levels. In two bulk cells of amorphous IGZO, anneals gained 0.5 to 0.9 eV, though much of that may have been the glass's own ageing.", "None of the other charges that were tried gave HSE06 a deep level in that range. This cell can't show a shallow level.", "The defect may have further levels in its own layer's wider gap, since a charge whose orbital lies in the bands of amorphous InGaZn₄O₇ can't be kept on it here."], "conventions": "Edges, levels and orbitals count from each functional's own valence edge of amorphous InGaZn₄O₇, where that layer comes nearest to the defect. A formation energy has the Fermi level there, and exchanges atoms with O₂ molecules. Atoms keep their numbers in the clean stack. The near atoms' places count from the defect's centre, with z across the layers. Each is at its periodic image nearest that, so a bond may cross the cell's edge. An IAO charge is an atom's charge in our DFT code's intrinsic atomic orbitals.", "the_site_in_the_clean_stack_in_HSE06": {"atoms": [{"atom": "O209", "bonds_angstrom": ["Hf 2.061", "Hf 2.096", "Hf 2.103"], "bond_angles_degrees": [104.3, 105.3, 137.8], "iao_charge": -0.78}], "distances_between_its_neighbours_angstrom": [3.31, 3.32, 3.88]}, "band_edges_eV": {"HSE06": {"amorphous InGaZn₄O₇": {"valence": 0.0, "conduction": 2.47}, "amorphous HfO₂": {"valence": 0.0, "conduction": 5.56}}, "HISS": {"amorphous InGaZn₄O₇": {"valence": 0.0, "conduction": 3.4}, "amorphous HfO₂": {"valence": -0.03, "conduction": 6.33}}, "TASK": {"amorphous InGaZn₄O₇": {"valence": 0.0, "conduction": 2.25}, "amorphous HfO₂": {"valence": -0.18, "conduction": 5.14}}, "r²SCAN": {"amorphous InGaZn₄O₇": {"valence": 0.0, "conduction": 1.32}, "amorphous HfO₂": {"valence": -0.11, "conduction": 4.33}}}, "lowest held charges as the Fermi level rises through the gap of amorphous InGaZn₄O₇": {"HSE06": ["+2"], "HISS": ["+2"], "TASK": ["+2"], "r²SCAN": ["+2"]}, "charge_states": [{"charge": "+2", "formation_energy_eV": {"HSE06": -2.41, "HISS": -3.05, "r²SCAN": -0.38}, "in_HSE06": {"net_spin_moment_mu_B": 0, "atoms": [{"atom": "Hf179", "bonds_angstrom": {"O229": 2.037, "O253": 2.128, "O242": 2.144, "O108": 2.179, "O237": 2.182, "O188": 2.221, "O198": 2.38}, "iao_charge": 1.53, "iao_charge_in_the_clean_stack": 1.5}, {"atom": "Hf148", "bonds_angstrom": {"O214": 2.05, "O263": 2.065, "O188": 2.074, "O207": 2.079, "O226": 2.117, "O197": 2.138}, "iao_charge": 1.51, "iao_charge_in_the_clean_stack": 1.52}, {"atom": "Hf173", "bonds_angstrom": {"O231": 1.966, "O248": 2.047, "O202": 2.064, "O207": 2.088, "O229": 2.215, "O226": 2.373}, "iao_charge": 1.54, "iao_charge_in_the_clean_stack": 1.54}, {"atom": "Zn42", "bonds_angstrom": {"O198": 1.882, "O193": 1.957, "O259": 1.978}, "bond_angles_degrees": [87.1, 131.0, 138.0], "iao_charge": 1.46, "iao_charge_in_the_clean_stack": 1.48}, {"atom": "O188", "bonds_angstrom": {"Hf180": 2.029, "Hf148": 2.074, "Hf179": 2.221}, "bond_angles_degrees": [110.3, 116.0, 130.8], "iao_charge": -0.8, "iao_charge_in_the_clean_stack": -0.91}, {"atom": "Zn51", "bonds_angstrom": {"O193": 1.855, "O252": 1.937, "O197": 2.062, "O93": 2.219}, "bond_angles_degrees": [89.0, 89.6, 92.2, 107.9, 123.7, 158.2], "iao_charge": 1.46, "iao_charge_in_the_clean_stack": 1.48}, {"atom": "O226", "bonds_angstrom": {"Zn38": 1.973, "Zn30": 2.087, "Hf148": 2.117, "Hf173": 2.373}, "bond_angles_degrees": [92.0, 93.7, 104.7, 107.5, 125.4, 127.6], "iao_charge": -1.1, "iao_charge_in_the_clean_stack": -1.25}, {"atom": "O119", "bonds_angstrom": {"Hf152": 2.034, "Hf180": 2.039, "Hf165": 2.057}, "bond_angles_degrees": [97.3, 125.5, 135.1], "iao_charge": -0.73, "iao_charge_in_the_clean_stack": -0.77}], "distances_across_the_defect_angstrom": {"Hf148–Hf173": 3.28, "Hf179–Hf173": 3.66, "Hf179–Hf148": 3.91}, "new_bonds_angstrom": {"Ga3–O67": 2.07, "Zn51–O93": 2.22, "Zn59–O122": 2.28, "Zn60–O74": 2.26, "Hf155–O253": 2.53, "Hf173–O226": 2.37, "Hf179–O188": 2.22, "Hf179–O198": 2.38}, "broken_bonds_angstrom": {"Zn42–O188": 2.87, "Zn51–O226": 3.67, "O119–Hf171": 3.19, "Hf147–O229": 2.94, "Hf166–O207": 3.02, "Hf181–O251": 2.84}, "largest_move_of_a_host_atom_angstrom": {"within 5 Å": 1.42, "beyond": 0.66}, "included_correction_for_periodic_images_eV": 0.2, "near_atoms_angstrom": {"O226": [0.86, 0.62, 1.22], "O188": [0.16, -1.66, -0.05], "O229": [-0.92, 0.63, -1.64], "Hf179": [-1.84, -0.81, -0.53], "Hf148": [2.02, -0.75, 0.1], "Hf173": [0.46, 2.04, -0.63], "O207": [2.02, 0.81, -1.27], "Zn38": [-0.44, 0.21, 2.65], "O198": [-1.83, -1.01, 1.84], "O242": [-2.78, 0.92, 0.31], "O202": [-1.34, 2.97, -0.23], "O231": [1.34, 3.13, 0.75], "O253": [-1.95, -2.93, -0.43], "O214": [2.61, -2.0, -1.42], "Zn30": [2.18, 1.99, 2.09], "Zn42": [-1.02, -2.61, 2.38], "Hf180": [0.17, -3.66, -0.4], "O197": [2.6, -1.89, 1.82], "O237": [-2.26, -1.34, -2.6], "O263": [3.74, 0.29, 0.54], "O248": [0.96, 3.43, -2.05], "O119": [-0.11, -3.45, -2.41], "O108": [-3.96, -1.21, -0.81], "O93": [0.33, -0.43, 4.46], "Zn51": [1.74, -1.96, 3.69], "O259": [-0.66, -4.29, 1.39], "Hf152": [-2.14, -3.45, -2.39], "O193": [0.36, -3.19, 3.64], "O252": [3.28, -1.0, 4.39], "Hf165": [1.07, -3.69, -4.07]}}, "change of HSE06's formation energy in a cell of twice the area, eV": 0.15}], "to_add_to_HSE06's_formation_energies_eV": {"with O from amorphous HfO₂ that is in equilibrium with the element Hf": -5.2}, "charges_tried_and_not_held": {"HSE06": {"0": "an electron lay in the stack's own empty states, wholly or in part"}, "r²SCAN": {"+1": "an electron lay in the stack's own empty states, wholly or in part", "0": "an electron lay in the stack's own empty states, wholly or in part"}}, "agreement_of_the_functionals": {"formation_energies_of_one_sign": "1 of 1"}, "run_times": ["r²SCAN relaxation in our DFT code, 7 runs (262 to 263 atoms): 108 to 986 s each on 16 vCPUs (AMD EPYC).", "search of the defect's forms with the learned potential PET-MAD, 2 runs (262 atoms): 225 to 430 s each on 16 vCPUs (AMD EPYC).", "r²SCAN single point with a search for lower states in our DFT code, 2 runs (262 to 263 atoms): 173 to 194 s each on 32 vCPUs (AMD EPYC).", "r²SCAN rough single points on the proposed forms in our DFT code (262 atoms): 77 s on 16 vCPUs (AMD EPYC).", "relaxations with a learned potential, and not DFT, 2 runs (262 atoms): 10 to 16 s each on one shared H100.", "HSE06 relaxation in our DFT code, 2 runs (263 to 526 atoms): 42 to 44 s each on one H200.", "HSE06 single point with a search for lower states in our DFT code (263 atoms): 1,211 s on 32 vCPUs (AMD EPYC).", "HSE06 relaxation in our DFT code, 2 runs (262 atoms): 412 to 605 s each on 32 vCPUs (AMD EPYC).", "HSE06 single point with a search for lower states in our DFT code (262 atoms): 62 s on one H200.", "HISS single point with a search for lower states in our DFT code (262 atoms): 92 s on one H200.", "HISS single point with a search for lower states in our DFT code (263 atoms): 1,617 s on 32 vCPUs (AMD EPYC).", "TASK single point with a search for lower states in our DFT code, 2 runs (262 to 263 atoms): 174 to 178 s each on 32 vCPUs (AMD EPYC).", "HSE06 relaxation in our DFT code (525 atoms): 1,965 s on 60 vCPUs (AMD EPYC)."]}